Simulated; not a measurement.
{"formula": "C4H9NaO7", "space_group": "P-1", "property": "lattice thermal conductivity", "of": {"temperature_K": 300}, "method": {"name": "the phonons' Boltzmann equation with three-phonon, four-phonon and isotope scattering, and wave-like tunnelling between branches, on forces from r²SCAN+rVV10", "program": "The DFT code, phono3py 4.13 and FourPhonon 1.3, with our own scripts for the force constants", "known_error": "In our tests near 300 K, some in PBEsol, crystals that were too anharmonic for this method or had imaginary modes came out at 0.3 to 4 times the measured value."}, "notes": ["An element's sites are numbered in the order in which the structure lists them.", "Wavevectors q are in the reciprocal axes of the conventional cell.", "The remaining notes are on the crystal's structure and ground state.", "The gap in r²SCAN+rVV10 is typically 20 to 30% too narrow, by our tests."], "caution": "Some of these results are doubtful; see the notes after them.", "structure": {"cell": {"a": 5.858, "b": 6.078, "c": 11.143, "alpha": 103.76, "beta": 91.23, "gamma": 99.19}, "sites": [["Na", "2i", 0.2465, 0.4596, 0.0691], ["H", "2i", 0.0928, 0.2479, 0.4947], ["H", "2i", 0.1761, 0.1637, 0.2309], ["H", "2i", 0.1832, 0.8993, 0.0473], ["H", "2i", 0.1801, 0.7894, 0.906], ["H", "2i", 0.2408, 0.3621, 0.8272], ["H", "2i", 0.3644, 0.1642, 0.8366], ["H", "2i", 0.4231, 0.6904, 0.3574], ["H", "2i", 0.432, 0.1593, 0.199], ["H", "2i", 0.4809, 0.2266, 0.4306], ["C", "2i", 0.0571, 0.6888, 0.3503], ["C", "2i", 0.1897, 0.8077, 0.6485], ["C", "2i", 0.2837, 0.7165, 0.4193], ["C", "2i", 0.3385, 0.7643, 0.5413], ["O", "2i", 0.0271, 0.2029, 0.3693], ["O", "2i", 0.0485, 0.6382, 0.2364], ["O", "2i", 0.131, 0.2847, 0.5908], ["O", "2i", 0.1421, 0.7533, 0.9843], ["O", "2i", 0.2781, 0.1572, 0.1621], ["O", "2i", 0.2881, 0.8525, 0.7548], ["O", "2i", 0.3773, 0.3293, 0.8676]], "relaxed_in": "r²SCAN+rVV10", "starting_structure": "a measured one from the Crystallography Open Database"}, "values": {"conductivity_W_per_m_K": null}, "ground_state": {"method": "r²SCAN+rVV10", "program": "dft", "energy_above_hull_meV_per_atom": 103, "magnetic_order": "none"}, "notes_on_the_results": {"notes": ["The conductivity isn't settled, since the calculation gives its phonons a mean width of 17.7% of their frequencies, counting none as over 100%, which is too wide for the method, whose limit is 8%. That width may be the method's error, since the crystal has stiff bonds, with phonons up to 3662 cm⁻¹, and where such bonds swing, as in a molecular ion, this method can overstate four-phonon scattering. Without four-phonon scattering, whose calculated rates are unsure once they are so high, the mean width would be 3.6%. The fitted force constants give no imaginary phonon.", "Much of the heat would pass by tunnelling between modes, which this method overestimates in a crystal of weakly bound layers, chains or molecules. The solution itself came to 1.75 W/(m K), as a mean over directions. That and the figures below may be far off, and count as no values. In our tests, crystals that were too anharmonic mostly came out at 0.4 to 0.9 times their measured conductivities, but CuI at 4 times. The force constants were fitted to the forces in 142 randomly displaced supercells, with Born charges found by perturbation theory with r²SCAN.", "By direction, the solution came to 2.14 W/(m K) along a, 1.06 along b and 1.98 along c, and its principal values are 1.02, 2.04 and 2.17. The lowest lies 11° from b. The lowest isn't settled, since much of it is tunnelling between modes, which this method overestimates across weakly bound layers or chains. The middle principal value, 2.04, may be too high, since 76% of it is tunnelling between modes, which this method overestimates across weakly bound chains or molecules.", "The heat capacity is 2.16 MJ/(m³ K). In displacements as large as classical thermal motion's, the cubic forces are 16% of the harmonic ones. The strongest bonds set that figure, which says little of a loosely held atom. Over all the modes, most of which carry little heat, the phonons' widths are on average 17.7% of their frequencies, and would be 3.6% without four-phonon scattering. Four-phonon collisions make 42% of the scattering of those that carry the heat.", "Half of the heat is carried by phonons below 39 cm⁻¹, and nine tenths below 95, in a spectrum that reaches 3662 and whose widest gap runs from 2294 to 3142. Half is carried by free paths of over 6.1 nm, in modes that hold 0.77% of the heat capacity. Half is carried by phonons that are faster than 2.3 km/s, and half by those that live longer than 2.5 ps. These medians follow whichever modes still carry the heat, so more scattering can raise them.", "By frequency, in steps of 20 cm⁻¹ from zero, the shares of the heat are 6, 44, 24, 11, 5, 3, 1 and 1%, with 5% above 160. By branch, counted from the lowest at each wavevector, the first 6 carry 30, 29, 16, 4, 3 and 5%, and the other 120 together 14%.", "These are the 8 modes with the largest shares of the heat on this mesh of 105 wavevectors, each with its number of equivalent wavevectors, its frequency, speed and lifetime, and their joint share: branch 3 at q = (1/7, 0, 0), ×2, 38 cm⁻¹, 4.5 km/s, 4.8 ps, 6.1%; branch 2 at q = (0, 1/5, 0), ×2, 23 cm⁻¹, 2.9 km/s, 6.1 ps, 4.7%; branch 1 at q = (1/7, 0, 0), ×2, 13 cm⁻¹, 2.3 km/s, 13 ps, 4.3%; branch 2 at q = (1/7, 0, 0), ×2, 20 cm⁻¹, 2.4 km/s, 12 ps, 4.1%; branch 3 at q = (0, 1/5, 0), ×2, 46 cm⁻¹, 3.7 km/s, 2.5 ps, 3.0%; branch 1 at q = (1/7, −1/5, 0), ×2, 26 cm⁻¹, 2.3 km/s, 7.1 ps, 3.0%; branch 3 at q = (1/7, −1/5, 0), ×2, 44 cm⁻¹, 3.1 km/s, 3.1 ps, 2.4%; branch 2 at q = (0, 0, 1/3), ×2, 26 cm⁻¹, 2.5 km/s, 3.8 ps, 2.2%. The modes nearest Γ also stand for the longer waves that the mesh misses, so their shares, and those of the lowest frequencies, depend on the mesh. The four-phonon rates are sampled at random, so the lifetime and share of a mode that is scattered mostly that way can be far off.", "It would be 27% higher without four-phonon scattering, the same with one isotope of each element, and the same by relaxation times. Tunnelling between modes gives 73% of it, or 1.3 W/(m K), which is left out of the shares of the heat above. Our own correction for the longest sound waves, which phono3py's mesh samples poorly, gives 6% of the conductivity. In grains of 100 nm, whose walls scatter every phonon, it is 1.70 W/(m K), or 97% as much. That includes 1.3 W/(m K) of tunnelling, which was calculated again with the walls' scattering added to the modes' widths. Of the heat in those grains, tunnelling aside, half is carried below 41 cm⁻¹ and nine tenths below 102, and the lowest three branches carry 72%. Tunnelling isn't calculated again for the mean values without four-phonon scattering and with one isotope of each element, but is held at 1.3 W/(m K).", "By the fitted force constants, the lowest optical mode at Γ is 54 cm⁻¹, with 64% of its kinetic energy on O (19% on O6 and 16% on O1) and 31% on C (12% on C2); and the lowest mode of the waves that double the cell, at q = (0, 0, 1/2), is 20 cm⁻¹, moving the atoms mostly along b, with 68% of its kinetic energy on O (13% on O4 and 13% on O5) and 19% on Na. Under 40 cm⁻¹ the fit can be off by tens of cm⁻¹, and can hide a weak instability. A mode can be low because its atoms are heavy, so these shares needn't show which atom is held most loosely.", "At 300 K its phonons are strongly damped. Heat then also shifts their frequencies, which is left out, and can change the value by a third or more. The widths and the four-phonon share may be too high, and the conductivity too low, since the crystal has stiff bonds, with phonons up to 3662 cm⁻¹, and where such bonds swing, as in a molecular ion, this method can overstate four-phonon scattering. Hydrogen's zero-point motion is large, and its effect on the force constants is left out. In our test, r²SCAN gave LiH 1.5 times its measured conductivity, and NaH 3 times a pressed pellet's.", "In its harmonic spectrum, by frozen waves, a mode at Γ or on the zone's boundary is too soft, beside the calculation's noise, to be sure of its frequency or that it's real."]}, "run_times": {"this_property": ["Drawing of randomly displaced supercells: 9 s on 4 vCPUs (AMD EPYC).", "r²SCAN+rVV10 single point, 146 runs: from 4 s (126 atoms, 2 k-points) to 53 s (210 atoms, 6 k-points) on 16 vCPUs, summing to 40 min.", "r²SCAN DFPT permittivity and Born charges with their ground state (42 atoms, 30 k-points, further k-points of its own for the field's response): 44 s on 16 vCPUs (Intel Xeon).", "phono3py and FourPhonon, phonon Boltzmann transport with three-phonon scattering and randomly sampled four-phonon processes, after a fit of force constants to given forces (42 atoms, 105 three-phonon q-points): 69 min on 16 vCPUs (Intel Xeon).", "Together these used 29 vCPU-hours."]}}